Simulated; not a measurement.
{"step": "TiH(NH)F* → TiH(NH)* + F*", "face": "TiN(100)", "about": "Part of a network of reactions for the thermal atomic layer deposition of TiN on itself. The slab was cut from the crystal at rev-vdW-DF2's lattice (a = 4.230 Å), and is 6.4 Å thick, with its lowest 50% of atoms held and N and Ti outermost. In rev-vdW-DF2 it had the lowest surface energy of 6 endings with the film's own formula, of 6 low-index faces that aren't polar, each in its smallest cell. In rev-vdW-DF2's tests of this slab with Cl, CO and an adatom, a finer k-mesh than the energies' moved an energy of adsorption by up to 0.03 eV (1.4%), a wider cell (where the site was the same) by 0.010 eV (0.5%), and more held layers by 0.12 eV (6.2%), where the percentages are of those energies' mean size. Its low work function can bring the program's warning of density in the vacuum, but 7.5 Å more vacuum moved the energies of NH₃, NH₂ and Br by under 0.001 eV (0.1% of their binding). Vibrations are taken on a rigid slab, so by the reduced mass the stretch of a bond to one of its N, other than H's, can be a quarter or more too low.", "method": "Plane-wave PAW DFT in our DFT code. rev-vdW-DF2 made the structures and vibrations, from starts that learned potentials proposed, and r²SCAN+rVV10, optB88-vdW and RPBE are single points on those structures. optB88-vdW is close kin to rev-vdW-DF2, so their agreement shows little, and RPBE has no dispersion, so it binds large fragments too weakly. A star marks what is adsorbed. Each fragment is alone in its cell on a clean face, where a film that grows is crowded and rough. Energies are electronic, with no zero-point energy unless they say so. The slab is Ti48N48, with its lowest 48 atoms held, in a cell of 1.07 nm² by 22.5 Å, with a dipole correction. Its k-mesh is 2×2 shifted for structures and 3×3 for energies, which are extrapolated from a Gaussian smearing of 0.2 eV. Each energy had a search for lower electronic states. rev-vdW-DF2's also tested for a magnet, and the other methods have spin only where it found one. Wavenumbers are with the slab held still, so by the reduced mass the stretch of a bond to one of its atoms is too low, by up to about half where that atom is much the lighter. Reactants and products are each at their lowest found, and apart, from runs that aren't among those timed here. Atoms count as bonded within 1.22 times the sum of their covalent radii plus 0.1 Å, and hollows of different stacking aren't told apart.", "search": "The learned potential PET-MAD began 18 scans and 40 guesses with the bonds half made, and refined the lowest, which it also tried at 24 other places. Another learned potential climbed from 32 copies of the lowest tops. DFT tried 3 of the lowest paths, and a lower one may exist. Moves between sites and conformers are taken to be faster than the step. One calculator jumped between all these structures, which is the likely cause of any warning on its trajectory's energy.", "known_errors": ["Against 15 barriers of small molecules on Ru, Rh, Ir and NiAl, derived from measurements (three are those of functionals that match molecular beams, one of them RPBE), the mean absolute error was 0.41 eV (46% of the mean size) in rev-vdW-DF2, 0.50 (55%) in r²SCAN+rVV10, 0.35 (39%) in optB88-vdW and 0.16 (18%) in RPBE. On average rev-vdW-DF2 put the 7 from the gas 0.56 eV (77%) too low, the 5 splittings on the surface 0.29 eV (31%) too low and the 3 recombinations 0.28 eV (22%) too high. In rev-vdW-DF2, 29 differences between them of over 0.2 eV (0.87 on average) were 58% off, and 86% had the right sign. So rev-vdW-DF2 missed our pass mark (0.2 eV and 25%, with differences under 50% off and 85% right in sign). RPBE met it. Trends between faces are barely tested. No measured case had a halogen, a precursor or a large ligand, or was on Mo or a silicide.", "In all 26 whole reactions that were checked against tabulated enthalpies (of metal halides, carbonyls and RuO₄), all four methods put the way from the gaseous precursor to the film too far uphill, by a mean 1.6 to 1.9 eV a molecule (47% to 57% of the mean size). Their spread doesn't show this error, and how it's shared among the steps is unknown.", "A random 162 steps were searched again on PET-MAD alone, about three times as hard and from another seed. In rev-vdW-DF2 its top was over 0.1 eV lower (about 14% of a typical barrier) in 24, and that much higher in 11. Only 10 of the lower ones were converged saddles that lead to the products, and those were at most 0.5 eV lower.", "As a test of the program alone, VASP made r²SCAN+rVV10 single points on the same structures for 1099 steps of smaller fragments without spin. Its barriers differed from our DFT code's by a mean 0.004 eV (0.6% of their mean size), and by at most 0.03."], "outcome": "The top is a saddle that was converged on DFT's forces, with a negative curvature along its mode. DFT relaxations from its two sides gave the structures before and after it. Those could stop at 0.05 eV/Å, so either may be a shelf and no true minimum.", "top_above_the_reactants_eV": {"rev-vdW-DF2": 1.83, "r²SCAN+rVV10": 1.88, "optB88-vdW": 1.83, "RPBE": 1.8, "range": "0.08 eV, 4% of their mean size (0.05 eV without RPBE)"}, "reaction_energy_eV": {"rev-vdW-DF2": 1.28, "r²SCAN+rVV10": 1.21, "optB88-vdW": 1.22, "RPBE": 1.2, "range": "0.08 eV, 7% of their mean size (0.07 eV without RPBE)", "signs": "agree"}, "rates": {"about": "By transition-state theory, at kT/h over the highest in free energy of the top and the two sides, with no tunnelling, diffusion or count of equivalent paths. Where two fragments meet, a constant is per site, and is to be multiplied by both coverages. The adsorbate's atoms vibrate harmonically on a rigid slab, with imaginary modes and those under 50 cm⁻¹ raised to that, which understates the entropy of what is loosely bound.", "°C": [200, 300, 400], "forward": {"rev-vdW-DF2_zero_point_change_to_the_top_eV": -0.02, "rev-vdW-DF2_prefactor_over_the_top_at_300_°C_per_s": "3.0e+12", "log10_rate_constant_per_s": {"rev-vdW-DF2": [-6.8, -3.4, -1.0], "r²SCAN+rVV10": [-7.4, -3.9, -1.4], "optB88-vdW": [-6.8, -3.4, -1.1], "RPBE": [-6.5, -3.1, -0.8], "range": [0.9, 0.8, 0.6], "range_without_RPBE": [0.6, 0.5, 0.4]}}, "backward": {"rev-vdW-DF2_zero_point_change_to_the_top_eV": 0.01, "rev-vdW-DF2_prefactor_over_the_top_at_300_°C_per_s": "1.6e+12", "log10_rate_constant_per_s": {"rev-vdW-DF2": [6.2, 7.2, 8.0], "r²SCAN+rVV10": [4.9, 6.2, 7.1], "optB88-vdW": [5.6, 6.7, 7.5], "RPBE": [5.6, 6.8, 7.6], "range": [1.3, 1.0, 0.9], "range_without_RPBE": [1.3, 1.0, 0.9]}}}, "in_rev-vdW-DF2": {"apart": {"TiH(NH)F*": "Ti to 1 N and 4 Ti; F to 1 Ti; H to 1 Ti; N to 1 Ti", "TiH(NH)*": "Ti to 1 N and 4 Ti; H to 1 Ti; N to 1 Ti", "F*": "F to 1 Ti"}, "along_the_path": {"before": {"eV_against_the_top_on_the_structures_mesh": -1.68, "parting_Ti1–F2_Å": 1.91, "bonded": "Ti to 1 N and 4 Ti; F to 1 Ti; H to 1 Ti; N to 1 Ti"}, "top": {"eV_against_the_top_on_the_structures_mesh": 0.0, "parting_Ti1–F2_Å": 3.06, "bonded": "Ti to 2 N and 2 Ti; F to 1 Ti; H to 1 Ti; N to 1 Ti"}, "after": {"eV_against_the_top_on_the_structures_mesh": -0.01, "parting_Ti1–F2_Å": 3.36, "bonded": "Ti to 2 N and 2 Ti; F to 1 Ti; H to 1 Ti; N to 1 Ti"}}, "at_the_top": {"bonds_to_the_slab_Å": {"Ti1–N(s)": [2.04, 2.3], "Ti1–Ti(s)": [2.43, 2.59], "F2–Ti(s)": [1.86], "H3–Ti(s)": [1.98], "N4–Ti(s)": [2.19]}, "own_bonds_Å": {"Ti1–H3": 1.86, "Ti1–N4": 1.79, "N4–H5": 1.02}, "bader_charge_e": -0.57, "bader_charges_e": {"Ti1": 1.65, "F2": -0.7, "H3": -0.59, "N4": -1.27, "H5": 0.35}, "work_function_eV": {"clean": 3.17, "with_it": 3.75}, "d_band_centre_of_the_bonded_atoms_when_clean_eV": 0.79, "largest_move_of_a_slab_atom_Å": 0.3, "wavenumbers_cm-1": "42i 135 145 174 198 264 325 465 490 571 581 795 947 1389 3455", "structure_Å": "Ti1 0.00 0.00 1.74; F2 -3.02 0.43 1.99; H3 1.21 1.41 1.87; N4 -0.61 -1.63 2.13; H5 -0.80 -2.54 2.56; Ti(s) -0.71 -1.49 -0.05; Ti(s) 1.20 1.37 -0.10; N(s) -0.94 0.75 0.09; N(s) 1.41 -0.81 0.11; Ti(s) -3.16 0.35 0.14"}}, "run_times": ["a search for a fragment's poses with the learned potential PET-MAD (101 atoms): 405 s on 16 vCPUs (AMD EPYC).", "a search for a step's saddles with the learned potential PET-MAD (101 atoms): 1,854 s on 16 vCPUs (Intel Xeon).", "rev-vdW-DF2 search for a saddle and its ends in our DFT code, with the learned potential PET-MAD choosing the steps, 2 runs (101 atoms): 436 to 1,131 s each on 16 vCPUs (AMD EPYC, Intel Xeon).", "rev-vdW-DF2 relaxation of a slab in our DFT code (96 atoms): 72 s on 16 vCPUs (Intel Xeon).", "rev-vdW-DF2 single point on a slab in our DFT code, with a search for lower electronic states, 3 runs (96 to 101 atoms): 50 to 317 s each on 16 vCPUs (AMD EPYC, Intel Xeon).", "r²SCAN+rVV10 single point on a slab in our DFT code, with a search for lower electronic states, 2 runs (96 to 101 atoms): 131 to 148 s each on 16 vCPUs (AMD EPYC).", "optB88-vdW single point on a slab in our DFT code, with a search for lower electronic states, 2 runs (96 to 101 atoms): 56 to 105 s each on 16 vCPUs (AMD EPYC, Intel Xeon).", "RPBE single point on a slab in our DFT code, with a search for lower electronic states, 2 runs (96 to 101 atoms): 47 to 53 s each on 16 vCPUs (AMD EPYC, Intel Xeon).", "searches for saddles and their ends with a learned potential, and not DFT (101 atoms): 26 s on one shared H100.", "rev-vdW-DF2 force constants of an adsorbate by finite differences in our DFT code (101 atoms): 904 s on 16 vCPUs (Intel Xeon)."]}